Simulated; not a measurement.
{"reaction": "Nb(OiPr)5 + NH3 → Nb(NH2)(OiPr)4 + iPrOH", "what": "Exchange of OiPr in pentaisopropoxoniobium with NH3, in the gas", "ligands": {"OiPr": "isopropoxo", "NH2": "amido"}, "about": "Each species is calculated as one uncharged molecule in vacuum, in its lowest form found, whatever its form in a real solid, liquid or vapour. Molecules are chosen to fill series, and some have never been made.", "series": ["Exchange of X in NbX5 with NH3, in the gas"], "method": {"program": "The DFT code, in Gaussian basis sets, with all electrons and scalar relativity (X2C).", "structures": "Shapes, conformers and spins were searched with the learned potential OrbMol-v2. The lowest few of each spin were then relaxed in PBE0-D3(BJ), which also gave the harmonic vibrations. That used x2c-TZVPPall on C and H, and the energies' basis on other atoms.", "energies": "Single points on those structures, each with a search for lower electronic states, in x2c-TZVPPall (quadruple zeta from K on) with added diffuse functions, and with no counterpoise correction. Open shells are unrestricted, and so is a singlet where that lowers it. Each species has the spin that is lowest in ωB97M-V, which is the main method. ωB97M(2) is a double hybrid.", "thermal_terms": "An ideal gas at 1 bar, of rigid rotors with PBE0-D3(BJ)'s unscaled harmonic vibrations. The entropy of modes under about 100 cm⁻¹ is damped by Grimme's formula. Only one conformer counts, so entropies and free energies of floppy molecules are rough. All the methods share these terms, and the spin–orbit shift.", "charges_and_bond_orders": "Intrinsic charges and spin populations come from the DFT code's own form of intrinsic atomic orbitals, and bond orders are Wiberg–Mayer indices in similar orbitals.", "spin_orbit_coupling": "Its shift is that of self-consistent two-component PBE0, in a triple-zeta basis with spin–orbit core potentials on heavy atoms. A light degenerate radical has its first-order lowering instead, and a free F, Cl or Br atom has its hydride's shift plus that lowering (an atom's from the DFT code's built-in PBE atom)."}, "check_against_measurements": "This reaction counts as unchecked, as the check had too few cases like it. On 30 measured exchange enthalpies (nearly all the mean, per ligand, of replacing all of a centre's halides, methyls or hydrides with HF or water), ωB97M-V is off by a mean of 5 kJ/mol (11%), and passes the marks that were set beforehand.", "check_of_the_search": "Of 139 random reactions that were searched again, with 2.5 times the effort and other random starts, 0 of 263 species and 2 of 32 saddles came out over 4 kJ/mol lower. The largest fall in a barrier was 41 kJ/mol (13%). The reaction enthalpies moved by a mean of 0.1 kJ/mol (0.04%). That leaves out 1 whose repeat hadn't ended.", "products_less_reactants": {"enthalpy_at_298_K_kJ_per_mol": {"ωB97M-V": 51.2, "PBE0-D3(BJ)": 49.0, "r²SCAN-D4": 52.4, "ωB97M(2)": 53.9}, "agreement": "The 4 values agree on its sign. They span 5 kJ/mol, or 10% of ωB97M-V's.", "its_parts_kJ_per_mol": {"ωB97M-V electronic energy": 51.8, "spin–orbit shift": 0.0, "PBE0-D3(BJ) zero-point energy": 3.4, "heating to 298 K": -4.1}, "PBE0-D3(BJ)_entropy_at_298_K_J_per_mol_K": 30, "ωB97M-V_Gibbs_energy_at_1_bar_kJ_per_mol": {"298 K": 42, "500 K": 33, "700 K": 24}, "D3(BJ)_dispersion's_part_of_PBE0's_value_kJ_per_mol": 12.2}, "barrier": {"path": "One step, in the reactant's spin, in which one molecule of the co-reactant binds to the centre, and passes a hydrogen to the leaving ligand's donor atom. No other mechanism was searched, and one may be faster. Any complex of the two reactants isn't calculated here. Where a Lewis acid meets a base such as NH3 or H2O, the barrier from their complex can be higher by 100 kJ/mol or more.", "search": "It's the lowest found in 48 tries with the learned potential OrbMol-v2, refined in PBE0-D3(BJ). Only the potential's own saddle, which lies close by, was followed downhill to both sides.", "check_against_measurements": "This kind of step is unchecked, as the check had no such case. A check on 9 measured activation energies (of β-hydride elimination from alkyls of B, Al and Ga, and of the decay of SiH4, Si2H6 and GeH4) missed its marks, as only 5 gave a saddle in PBE0. With ωB97M-V added for such saddles, 9 of the same cases give one, and ωB97M-V is off by a mean of 10 kJ/mol (6.3%), and most on Si2H6, whose saddle lies under its products. Its changes between like molecules are 83% off, and too few are clear for a verdict.", "notes": ["In enthalpy the saddle lies below the separate products, so parting those takes more than this barrier."], "from_the_separate_reactants_to_the_saddle_without_tunnelling": {"enthalpy_at_298_K_kJ_per_mol": {"ωB97M-V": 12.5, "PBE0-D3(BJ)": 10.1, "r²SCAN-D4": 7.0, "ωB97M(2)": 14.7}, "agreement": "The 4 values agree on its sign. They span 8 kJ/mol, or 61% of ωB97M-V's.", "its_parts_kJ_per_mol": {"ωB97M-V electronic energy": 19.2, "spin–orbit shift": 0.0, "PBE0-D3(BJ) zero-point energy": -0.6, "heating to 298 K": -6.1}, "PBE0-D3(BJ)_entropy_at_298_K_J_per_mol_K": -182, "ωB97M-V_Gibbs_energy_at_1_bar_kJ_per_mol": {"298 K": 67, "500 K": 103, "700 K": 138}, "D3(BJ)_dispersion's_part_of_PBE0's_value_kJ_per_mol": -20.0}, "saddle_in_PBE0-D3(BJ)": {"imaginary_wavenumber_cm⁻¹": 872, "breaking": [{"bond": "N–H", "length_Å": 1.343, "order": 0.41}, {"bond": "Nb–O", "length_Å": 2.274, "order": 0.3}], "forming": [{"bond": "O–H", "length_Å": 1.158, "order": 0.45}, {"bond": "Nb–N", "length_Å": 2.217, "order": 0.48}], "moving_hydrogen's_intrinsic_charge_e": 0.33, "centre's_intrinsic_charge_e": 1.77, "atoms_Å": "Nb 0.000 0.000 0.000; C -2.062 2.668 -2.589; C -2.111 1.908 -1.279; C -2.507 2.799 -0.117; O -0.851 1.339 -1.025; H -1.331 3.476 -2.525; H -3.038 3.101 -2.818; H -1.775 2.009 -3.408; H -2.838 1.090 -1.365; H -3.503 3.218 -0.274; H -2.510 2.230 0.813; H -1.797 3.623 -0.020; C -1.167 -0.951 -3.480; C -0.870 -2.052 -2.486; C -1.704 -3.293 -2.743; O -1.115 -1.600 -1.169; H -0.540 -0.081 -3.288; H -0.987 -1.296 -4.500; H -2.214 -0.647 -3.399; H 0.193 -2.322 -2.579; H -1.511 -3.694 -3.740; H -1.477 -4.069 -2.010; H -2.766 -3.051 -2.665; C -2.537 -0.907 3.199; C -2.445 -1.107 1.698; C -3.770 -0.871 0.999; O -1.480 -0.244 1.172; H -2.850 0.116 3.423; H -3.263 -1.594 3.639; H -1.569 -1.078 3.672; H -2.136 -2.142 1.497; H -4.111 0.152 1.170; H -3.652 -1.029 -0.073; H -4.533 -1.557 1.374; C 3.751 -0.728 -0.651; C 2.578 -1.028 -1.566; C 2.881 -0.707 -3.017; O 1.466 -0.291 -1.153; H 3.494 -0.946 0.387; H 4.013 0.330 -0.717; H 4.622 -1.323 -0.931; H 2.334 -2.099 -1.492; H 3.119 0.353 -3.121; H 3.730 -1.293 -3.373; H 2.018 -0.927 -3.647; C 1.078 2.863 2.703; C 0.800 1.375 2.634; C 1.706 0.569 3.542; O 0.972 0.939 1.307; H 0.918 3.237 3.716; H 0.418 3.404 2.024; H 2.111 3.068 2.415; H -0.246 1.190 2.916; H 1.570 0.866 4.584; H 1.483 -0.495 3.452; H 2.751 0.726 3.269; N 0.403 -2.091 0.617; H -0.485 -2.176 -0.388; H 0.095 -2.392 1.529; H 1.320 -2.479 0.445"}}, "rates": {"method": "Transition-state theory for this one path, with no tunnelling or recrossing, for a free precursor molecule in 100 Pa of the co-reactant. It's capped where the step or its reverse would outrun the collisions of hard spheres 5 Å across. Where the two bind by over about 90 kJ/mol, most of the precursor can be held as their complex, and reacts more slowly than this. It's the forward rate alone, in the high-pressure limit, so a small molecule at a reactor's pressure can be far slower, and a surface far faster. The rates aren't checked against measurements, and an error of 10 kJ/mol changes one 8-fold at 300 °C. The methods share their entropies, whose error can be tenfold too, and isn't in the spread.", "200 °C": {"log10_of_the_rate_per_s": {"ωB97M-V": -0.9, "PBE0-D3(BJ)": -0.6, "r²SCAN-D4": -0.3, "ωB97M(2)": -1.1}, "spread_across_methods_in_powers_of_ten": 0.8, "in_ωB97M-V": {"set_by": "the saddle", "ΔH_kJ_per_mol": 13, "log10_of_the_prefactor_of_exp(−ΔH/RT)_per_s": 0.6}}, "300 °C": {"log10_of_the_rate_per_s": {"ωB97M-V": -0.5, "PBE0-D3(BJ)": -0.3, "r²SCAN-D4": 0.0, "ωB97M(2)": -0.7}, "spread_across_methods_in_powers_of_ten": 0.7, "in_ωB97M-V": {"set_by": "the saddle", "ΔH_kJ_per_mol": 14, "log10_of_the_prefactor_of_exp(−ΔH/RT)_per_s": 0.7}}, "400 °C": {"log10_of_the_rate_per_s": {"ωB97M-V": -0.2, "PBE0-D3(BJ)": 0.0, "r²SCAN-D4": 0.2, "ωB97M(2)": -0.4}, "spread_across_methods_in_powers_of_ten": 0.6, "in_ωB97M-V": {"set_by": "the saddle", "ΔH_kJ_per_mol": 14, "log10_of_the_prefactor_of_exp(−ΔH/RT)_per_s": 0.9}}}, "species": [{"species": "Nb(OiPr)5", "name": "pentaisopropoxoniobium", "formula": "C15H35NbO5", "spin": "singlet", "starts_relaxed": {"by the learned potential": 64, "by DFT, until clearly higher": 2}, "in_PBE0-D3(BJ)": {"bonds_to_the_centre": [{"ligand": "OiPr", "count": 1, "distances_Å": {"Nb–O": 1.906}, "bond_order": 0.9, "relaxed_force_constant_N_per_m": 309, "ligand's_intrinsic_charge_e": -0.37}, {"ligand": "OiPr", "count": 2, "distances_Å": {"Nb–O": 1.918}, "bond_order": 0.87, "relaxed_force_constant_N_per_m": 294, "ligand's_intrinsic_charge_e": -0.39}, {"ligand": "OiPr", "count": 2, "distances_Å": {"Nb–O": 1.891}, "bond_order": 0.95, "relaxed_force_constant_N_per_m": 351, "ligand's_intrinsic_charge_e": -0.33}], "angles_degrees": {"O–Nb–O": [83, 89, 90, 93, 96, 117, 127, 170]}, "centre's_charge_e": {"intrinsic": 1.79, "Bader": 2.86}, "dipole_moment_D": 0.69, "highest_filled_level_eV": -7.43, "orbital_gap_eV": 6.61, "zero_point_energy_kJ_per_mol": 1289.0, "entropy_at_298_K_J_per_mol_K": 805, "strongest_harmonic_infrared_bands_[cm⁻¹,km/mol]": [[1023, 766], [1151, 388], [1170, 293], [1188, 377], [3131, 353]], "atoms_Å": "Nb 0.000 0.000 0.000; C -1.946 2.972 -1.908; C -1.210 2.778 -0.598; C -0.481 4.031 -0.156; O -0.277 1.734 -0.741; H -1.246 3.252 -2.698; H -2.698 3.759 -1.817; H -2.449 2.050 -2.204; H -1.929 2.489 0.179; H -1.183 4.856 -0.013; H 0.042 3.856 0.786; H 0.254 4.327 -0.907; C -1.512 -3.195 -2.231; C -0.397 -2.758 -1.302; C 0.010 -3.853 -0.334; O -0.827 -1.632 -0.576; H -1.788 -2.382 -2.905; H -1.203 -4.053 -2.832; H -2.395 -3.475 -1.653; H 0.480 -2.479 -1.899; H 0.355 -4.738 -0.872; H 0.816 -3.507 0.314; H -0.839 -4.136 0.292; C -3.181 -0.402 2.689; C -2.871 -0.385 1.205; C -3.941 0.336 0.407; O -1.624 0.214 0.995; H -3.234 0.618 3.077; H -4.138 -0.893 2.878; H -2.406 -0.939 3.238; H -2.800 -1.419 0.837; H -4.040 1.371 0.744; H -3.688 0.339 -0.654; H -4.908 -0.158 0.527; C 3.086 0.860 -2.445; C 2.026 -0.225 -2.482; C 0.992 0.024 -3.566; O 1.408 -0.293 -1.228; H 3.804 0.663 -1.649; H 2.618 1.828 -2.257; H 3.622 0.908 -3.395; H 2.514 -1.191 -2.669; H 0.488 0.975 -3.385; H 1.467 0.059 -4.549; H 0.242 -0.768 -3.576; C 1.921 0.646 3.643; C 0.820 -0.121 2.941; C 0.727 -1.561 3.402; O 1.067 -0.095 1.549; H 1.741 0.674 4.719; H 1.968 1.671 3.273; H 2.887 0.171 3.463; H -0.142 0.375 3.122; H 0.513 -1.610 4.472; H -0.068 -2.083 2.866; H 1.669 -2.079 3.212"}}, {"species": "NH3", "name": "ammonia", "formula": "H3N", "smiles": "N", "spin": "singlet"}, {"species": "Nb(NH2)(OiPr)4", "name": "amidotetraisopropoxoniobium", "formula": "C12H30NNbO4", "spin": "singlet", "starts_relaxed": {"by the learned potential": 48, "by DFT, until clearly higher": 2}, "in_PBE0-D3(BJ)": {"bonds_to_the_centre": [{"ligand": "NH2", "count": 1, "distances_Å": {"Nb–N": 1.999}, "bond_order": 0.95, "relaxed_force_constant_N_per_m": 313, "ligand's_intrinsic_charge_e": -0.35}, {"ligand": "OiPr", "count": 2, "distances_Å": {"Nb–O": 1.899}, "bond_order": 0.9, "relaxed_force_constant_N_per_m": 327, "ligand's_intrinsic_charge_e": -0.37}, {"ligand": "OiPr", "count": 1, "distances_Å": {"Nb–O": 1.884}, "bond_order": 0.97, "relaxed_force_constant_N_per_m": 360, "ligand's_intrinsic_charge_e": -0.31}, {"ligand": "OiPr", "count": 1, "distances_Å": {"Nb–O": 1.914}, "bond_order": 0.89, "relaxed_force_constant_N_per_m": 303, "ligand's_intrinsic_charge_e": -0.36}], "angles_degrees": {"N–Nb–O": [83, 84, 121, 122], "O–Nb–O": [91, 92, 94, 96, 116, 167]}, "centre's_charge_e": {"intrinsic": 1.75, "Bader": 2.82}, "dipole_moment_D": 1.84, "highest_filled_level_eV": -6.98, "orbital_gap_eV": 6.3, "zero_point_energy_kJ_per_mol": 1099.1, "entropy_at_298_K_J_per_mol_K": 723, "strongest_harmonic_infrared_bands_[cm⁻¹,km/mol]": [[1026, 446], [1040, 414], [1175, 261], [1196, 416], [3133, 278]], "atoms_Å": "Nb 0.000 0.000 0.000; N -1.335 0.923 1.166; H -1.847 0.495 1.920; H -1.560 1.903 1.095; C -2.709 -1.823 -1.814; C -1.216 -2.054 -1.936; C -0.810 -2.474 -3.334; O -0.523 -0.875 -1.602; H -3.265 -2.734 -2.048; H -2.966 -1.511 -0.800; H -3.026 -1.038 -2.504; H -0.920 -2.836 -1.225; H 0.269 -2.616 -3.390; H -1.299 -3.410 -3.612; H -1.094 -1.706 -4.056; C 3.829 -1.450 0.604; C 2.592 -0.994 1.350; C 2.928 -0.220 2.608; O 1.817 -0.186 0.495; H 4.434 -0.589 0.314; H 3.550 -1.995 -0.299; H 4.436 -2.106 1.231; H 1.990 -1.872 1.621; H 3.514 0.667 2.360; H 3.507 -0.837 3.299; H 2.016 0.101 3.114; C 0.847 3.861 -1.502; C -0.314 2.961 -1.127; C -1.345 2.848 -2.234; O 0.173 1.694 -0.806; H 0.497 4.874 -1.712; H 1.574 3.903 -0.691; H 1.347 3.474 -2.392; H -0.800 3.380 -0.231; H -2.162 2.192 -1.929; H -1.757 3.828 -2.480; H -0.885 2.426 -3.130; C -0.665 -1.903 3.397; C -1.314 -2.078 2.035; C -1.581 -3.537 1.717; O -0.506 -1.521 1.045; H 0.281 -2.447 3.434; H -1.314 -2.284 4.189; H -0.461 -0.850 3.593; H -2.280 -1.548 2.035; H -2.223 -3.987 2.477; H -2.072 -3.636 0.748; H -0.640 -4.091 1.685"}}, {"species": "iPrOH", "name": "isopropanol", "formula": "C3H8O", "smiles": "CC(C)O", "spin": "singlet"}], "run_times": ["search over shapes, conformers and spins, with the learned potential OrbMol-v2, 4 runs (4 to 56 atoms): 11 to 1,847 s each on 4 vCPUs (AMD EPYC).", "PBE0-D3(BJ) relaxations and vibrations, in the DFT code, 2 runs (48 to 56 atoms): 734 to 1,572 s each on 32 vCPUs (AMD EPYC).", "single points in four functionals, with PBE0's charges and bond orders, in the DFT code, 3 runs (48 to 60 atoms): 314 to 530 s each on 32 vCPUs (AMD EPYC).", "PBE0-D3(BJ) relaxations and vibrations, in the DFT code, 2 runs (4 to 12 atoms): 7 to 21 s each on 4 vCPUs (AMD EPYC).", "single points in four functionals, with PBE0's charges and bond orders, in the DFT code, 2 runs (4 to 12 atoms): 15 to 40 s each on 4 vCPUs (AMD EPYC).", "PBE0 single points without and with spin–orbit coupling, in the DFT code, 2 runs (48 to 56 atoms): 45 to 109 s each on 16 vCPUs (AMD EPYC).", "PBE0 single points without and with spin–orbit coupling, in the DFT code, 2 runs (4 to 12 atoms): 3 to 5 s each on 4 vCPUs (AMD EPYC).", "search for the saddle point, with the learned potential OrbMol-v2 (60 atoms): 4,087 s on 4 vCPUs (AMD EPYC).", "PBE0-D3(BJ) saddle search and vibrations, in the DFT code (60 atoms): 961 s on 32 vCPUs (AMD EPYC).", "PBE0 single points without and with spin–orbit coupling, in the DFT code (60 atoms): 57 s on 32 vCPUs (AMD EPYC)."]}